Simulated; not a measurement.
{"formula": "LiPbAcS3", "space_group": "P2_1/m", "property": "band gap", "method": {"name": "HSE06, without phonons or spin–orbit coupling, but for the values that name the coupling", "program": "dft", "known_error": "In our tests on 56 compounds of Tl, Pb or Bi, HSE06 without spin–orbit coupling missed the measured gap by 0.5 eV on average, and was usually too wide."}, "notes": ["HSE06's band edges were sought on its k-mesh, at points where the ground state's bands lie at or near their edges, and where its own levels pointed to a narrower gap. So a place that symmetry doesn't fix is usually taken from those bands, and is only rough.", "The change that spin–orbit coupling makes to the gap is from HSE06 made self-consistent with it.", "In our tests on 16 gaps under 4 eV, HSE06 with the coupling was 0.2 eV narrower than measured on average, and it can be 1 eV narrower in an ionic crystal.", "Coordinates of k are in the reciprocal axes of the conventional cell."], "structure": {"cell": {"a": 8.675, "b": 4.08, "c": 8.807, "beta": 100.61}, "sites": [["Li", "2e", 0.0948, 0.25, 0.0926], ["Pb", "2e", 0.6541, 0.25, 0.6679], ["Ac", "2e", 0.1683, 0.25, 0.723], ["S", "2e", 0.1011, 0.25, 0.3689], ["S", "2e", 0.5948, 0.25, 0.3403], ["S", "2e", 0.8134, 0.25, 0.0148]], "relaxed_in": "r²SCAN+rVV10", "starting_structure": "a calculated one from the Alexandria database"}, "values": {"band_gap_eV": 2.72, "gap_type": "indirect", "valence_top_at": "near k = (0.44, 0, 0.2)", "conduction_bottom_at": "Γ", "least_direct_gap_eV": 2.84, "least_direct_gap_at": "near k = (0.44, 0, 0.3)", "band_gap_with_spin_orbit_eV": 2.54, "least_direct_gap_with_spin_orbit_eV": 2.6}, "ground_state": {"method": "r²SCAN+rVV10", "program": "dft", "energy_above_hull_meV_per_atom": 56, "band_gap_eV": 2.33, "band_gap_with_spin_orbit_eV": 2.16, "magnetic_order": "none"}, "run_times": {"this_property": ["HSE06 single point with band energies, 2 runs (12 atoms): 15 s (12 k-points, bands at 2 k-points) and 19 s (36 k-points, bands at 7 k-points) on 16 vCPUs.", "HSE06+SOC single point with band energies (12 atoms, 12 k-points, bands at 2 k-points): 3.1 min on 32 vCPUs (AMD EPYC).", "Together these used 1.8 vCPU-hours."]}}